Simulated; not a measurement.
{"formula": "BaSr2WO6", "space_group": "P2_1/c", "property": "refractive index and optical absorption", "method": {"name": "r²SCAN by independent particles, moved to HSE06's gap, without excitons, local fields, phonons or spin–orbit coupling", "program": "dft", "known_error": "In our tests on 54 crystals with direct gaps over 1.2 eV, it missed the refractive index measured below the gap by 3% on average, while Abbe numbers were about a quarter too high, and absorption near the edge was often only half the measured."}, "notes": ["If p, d or f levels of W form a band edge, spin–orbit coupling mixes them, which can brighten a weak or forbidden transition, though not one that parity forbids, and can shrink the spread between polarisations.", "The onsets share the error of HSE06's gap. In our tests on 35 oxides of early transition metals to which it gave over 4 eV, HSE06's gap was always wider than the measured one, mostly an edge of absorption, by 1.0 eV on average.", "The remaining notes are on the crystal's structure and ground state.", "In a wide-gap oxide of Ti, V, Nb, Ta, Mo or W, the gap in r²SCAN is typically 0 to 15% below the measured edge of absorption, by our tests."], "values": {"refractive_index_at_long_wavelengths": 1.99, "electronic_permittivity": 3.98, "refractive_index_at_589_nm": 2.05, "refractive_index_at_589_nm_by_polarisation": {"at 16° from c": 2.03, "at 18° from a": 2.05, "along b": 2.06}, "birefringence_at_long_wavelengths": 0.029, "birefringence_at_589_nm": 0.033, "abbe_number": 27, "onset_of_direct_absorption_at_1_per_μm_eV": 4.79, "onset_above_band_gap_eV": 0.43, "onset_of_direct_absorption_at_10_per_μm_eV": 5.11, "direct_absorption_at_589_nm_per_μm": 0, "efficiency_of_an_ideal_solar_cell_0.5_μm_thick_by_direct_absorption_percent": 0.0}, "structure": {"cell": {"a": 5.848, "b": 6.309, "c": 10.252, "beta": 123.88}, "sites": [["Ba", "2a", 0, 0, 0], ["Sr", "4e", 0.2207, 0.0464, 0.733], ["W", "2d", 0.5, 0, 0.5], ["O", "4e", 0.1896, 0.1566, 0.4663], ["O", "4e", 0.262, 0.7477, 0.909], ["O", "4e", 0.4103, 0.0842, 0.295]], "relaxed_in": "r²SCAN", "starting_structure": "a calculated one from the Alexandria database"}, "ground_state": {"method": "r²SCAN", "program": "dft", "energy_above_hull_meV_per_atom": 77, "magnetic_order": "none"}, "notes_on_the_results": {"notes": ["Every transition is moved up by 1.04 eV, which makes the least direct gap 4.68 eV, as in HSE06. The band gap in HSE06 is 4.36 eV, and without phonons nothing is absorbed between the two.", "The transition across r²SCAN's least direct gap, at Γ, is forbidden or nearly so: its Kane energy 2|p|²/m is under 0.01 eV. The first transition at that point whose mean Kane energy is 1 eV or more lies 0.57 eV higher.", "Some polarisation reaches 1 per μm at 4.77 eV, and at 4.88 eV all of them do, a spread of 0.12 eV. The first polarisation lies along b and the last at 27° from c, 90° apart.", "Up to 12 eV, the mean ε₂, smoothed by 0.1 eV, has peaks of 7.0 at 5.8 eV, 3.1 at 7.3 eV and 4.0 at 10.7 eV.", "Spin–orbit coupling, which is left out, narrows the band gap by 0.05 eV, but hardly changes the least direct one."]}, "run_times": {"this_property": ["HSE06 single point with band energies (20 atoms, 24 k-points, bands at 7 k-points): 22 s on 16 vCPUs (AMD EPYC).", "r²SCAN single point with independent-particle optics (20 atoms, 60 k-points, 185 bands, k·p interpolation between the k-points): 1.9 min on 4 vCPUs (AMD EPYC).", "r²SCAN single point with independent-particle optics (20 atoms, 60 k-points, 1 k-point for the optics, 77 empty bands): 30 s on 4 vCPUs (AMD EPYC).", "Together these used 15 vCPU-minutes."]}}